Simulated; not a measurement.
{"formula": "Ti9Ga2Al", "space_group": "P4/mmm", "property": "altermagnetism and spin splitting", "method": {"name": "r²SCAN", "program": "dft", "known_error": "Its classing of a given order agreed with a second analysis for all 137 antiferromagnets in our tests, so it is as sure as the calculated order and structure."}, "caution": "Some of these results are doubtful; see the notes after them.", "structure": {"cell": {"a": 4.036, "c": 12.014}, "sites": [["Ti", "1a", 0, 0, 0], ["Ti", "2e", 0, 0.5, 0.5], ["Ti", "2g", 0, 0, 0.3352], ["Ti", "4i", 0, 0.5, 0.1681], ["Ga", "2h", 0.5, 0.5, 0.3341], ["Al", "1c", 0.5, 0.5, 0]], "relaxed_in": "r²SCAN", "starting_structure": "a calculated one from the Alexandria database"}, "values": {"is_altermagnet": false, "largest_spin_moment_within_a_sphere_μB": 0.49, "best_other_order_less_best_altermagnet_meV_per_magnetic_atom": -2.6}, "ground_state": {"method": "r²SCAN", "program": "dft", "energy_above_hull_meV_per_atom": 17, "magnetic_order": "antiferromagnetic"}, "notes_on_the_results": {"notes": ["In the calculated order, spins are opposed in all of the Ti2–Ti2 pairs at 2.85 Å and in all of the Ti4–Ti4 pairs at 2.85 Å. An element's sites are numbered as they come in the structure. The real crystal's pattern can be another.", "It isn't an altermagnet, since a translation takes one spin's atoms to the other's, which makes the two spins' bands the same at every k-point. Of the orders that were searched, the best altermagnet lies within 4 meV per magnetic atom of it, which is too close to rank. That compares the best order of each sort on the structure and k-points of the search's rougher runs, and so leaves out what each gains by relaxing.", "The remaining notes are on the crystal's structure and ground state.", "DFT often gives a metal weak moments that the real one lacks, so this one's may not be real."]}}